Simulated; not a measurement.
{"material": "amorphous SiO₂/largely crystalline HfO₂ with an oxide layer of 50% Sc and 50% Te", "family": "dipole layers between amorphous silica and largely crystalline hafnia", "design": {"dopant": "Sc", "codopant": "Te", "share": 50}, "added_cations_1e14_per_cm2": {"Sc": 3.63, "Te": 3.63}, "method": "Learned potentials made this structure. NEP89 quenched the two films, and PET-MAD relaxed them, and then, with every mass set to 25 u, melted the middle of the stack at 5000 K, held it at 3200 K for 4.5 ps, cooled it to 1400 K in 9 ps and then to 100 K, and relaxed it. r²SCAN at 500 eV (PAW, Γ point, dipole correction) then relaxed it for up to 12 steps, towards 0.12 eV/Å. Atoms tagged 0 stayed where the potentials put them, and those tagged 2 moved as one body. The undoped stacks' and crystalline oxides' values were calculated beforehand in the DFT code, with the same PAW files. A threshold shift is the vacuum step of a blank, which is the same stack with a layer of HfO₂, less this stack's.", "check_against_measurements": "This method missed its check: for six elements, differences between mean shifts were 0.32 V off, where 0.25 was allowed and predicting no change gives 0.44. That supports a large change's direction, and not its size. The other quantities are unchecked. Measured with Sc alone, in other stacks: −0.05 V for a whole film of its oxide, with fixed charge taken out (Adachi et al., ECS Transactions 11(4), 157, 2007). No measured shift was compared for Te.", "limits": "There is no silicon channel, gate metal or fixed charge, and the layer was put at the interface by hand. The potentials have no explicit long-range electrostatics. PET-MAD's energies favour large dipoles more than r²SCAN's do, so it probably exaggerates differences between layers. The slab's free faces can set its gap. The melt's height is fixed by an assumed volume for each oxide, which the added thickness mostly repeats.", "note": "This is one small glass. Its step scatters from glass to glass by 0.6 to 1.2 V, depending on the layer, so only the mean of many is a prediction. A state's shares are as the DFT code divides it among the atoms, and another division would give other shares.", "zero_of_the_shifts": "The blank only adds HfO₂ to HfO₂, which should shift nothing, yet its vacuum step lies 0.26 ± 0.05 V from that of the stack with no layer, for an unknown cause. So the zero of these shifts is unsure by about that much, and those from the blank were mostly more negative than the measured ones.", "threshold_shift_of_all_cells_V": {"mean": -0.511, "standard_error": 0.065, "cells": 126, "mean_from_the_stack_with_no_layer": -0.248}, "r2SCAN": {"vacuum_step_hafnia_less_silica_eV": -0.517, "slab_gap_eV": 3.072, "highest_filled_state_shares": {"O": 0.95, "Si": 0.0, "Hf": 0.05, "Te": 0.0, "Sc": 0.0}, "lowest_empty_state_shares": {"O": 0.46, "Si": 0.01, "Hf": 0.01, "Te": 0.46, "Sc": 0.05}, "threshold_shift_V": -1.033, "largest_force_left_eV_per_angstrom": 0.12, "dopants": {"Sc": {"effective_coordination_number": 4.97, "oxygen_bond_angstrom": 2.091, "share_of_its_oxygens_on_Si": 0.26, "share_of_its_oxygens_on_Hf": 0.63}, "Te": {"effective_coordination_number": 3.4, "oxygen_bond_angstrom": 1.942, "share_of_its_oxygens_on_Si": 0.64, "share_of_its_oxygens_on_Hf": 0.29}}, "Si_O_Si_bridges": 41, "oxygens_on_one_Si": 14, "O_O_bonds": 0}, "structure_from_the_learned_potentials": {"cell_angstrom": [10.5, 10.5, 30.0], "elements": "O O Si O O O O O O O Si O O O Si Si O O Si Si O O Si Si O O Si O Si Si O Si Si Si Si Si O Si Si O Si O Si O O O O O Si O O O O O O Si O O O O O O O Si O O Si O O O O O Hf O O Hf O O O O O Hf Hf Hf O Hf O O O O Hf O O O Hf O O Hf Hf O O O O O O O Hf O O O Hf Hf Hf O O O O O O O O Hf O O O Hf Hf Hf O Hf O Hf O O Hf O O O O Hf Hf Hf O O Te O Sc O Sc Sc O O O O Te Sc O O Te O O O O O O Te", "tags": "0101110100101101000010010111110001110000000001010000111101111101111110002112122122111122222122111122112112122111211221212211211212222112112212211111111111111111111111", "positions_angstrom": [[8.918, 8.432, 8.623], [3.358, 10.397, 12.584], [9.775, 1.052, 7.39], [7.946, 10.044, 10.412], [10.097, 8.35, 10.949], [5.608, 0.505, 11.298], [4.837, 8.443, 8.221], [10.168, 5.914, 11.684], [6.283, 1.078, 8.837], [0.777, 1.049, 6.802], [6.604, 7.594, 12.236], [5.702, 6.305, 5.793], [0.861, 0.288, 11.25], [4.517, 6.502, 10.138], [7.134, 6.383, 6.665], [4.357, 1.588, 15.669], [3.78, 4.45, 5.538], [2.109, 9.531, 5.677], [1.842, 8.138, 6.519], [5.511, 2.351, 8.192], [3.341, 0.337, 15.781], [2.535, 3.349, 7.492], [4.111, 5.93, 6.189], [8.657, 3.276, 10.607], [6.579, 3.515, 7.969], [1.957, 6.888, 10.88], [0.43, 1.453, 10.203], [3.488, 5.148, 12.201], [0.571, 7.252, 11.716], [8.657, 8.581, 10.213], [4.159, 5.885, 7.813], [8.142, 3.76, 7.691], [2.794, 3.078, 9.061], [0.281, 2.494, 13.958], [3.126, 5.775, 10.694], [9.432, 4.943, 12.718], [8.94, 2.442, 7.09], [2.239, 0.499, 6.376], [9.228, 8.556, 7.033], [8.087, 7.658, 6.263], [5.133, 6.892, 8.656], [8.111, 5.044, 6.666], [3.501, 2.99, 6.227], [4.367, 2.756, 9.26], [4.866, 2.257, 6.717], [10.144, 2.683, 10.869], [2.849, 6.98, 5.87], [6.013, 6.103, 12.607], [3.508, 9.333, 8.551], [3.264, 0.193, 7.657], [6.653, 6.576, 8.207], [2.259, 8.384, 8.088], [7.525, 7.58, 10.89], [0.053, 3.904, 13.217], [3.922, 3.006, 14.935], [4.45, 9.886, 11.527], [0.204, 7.961, 6.575], [2.578, 4.502, 9.855], [7.566, 2.115, 10.751], [7.548, 7.959, 13.526], [5.307, 8.578, 12.062], [4.609, 2.245, 17.151], [8.663, 4.085, 9.202], [6.868, 0.744, 10.316], [3.639, 9.642, 10.125], [8.274, 4.219, 11.853], [8.206, 6.974, 14.724], [1.838, 1.946, 9.615], [10.046, 1.118, 13.504], [9.102, 10.183, 6.78], [2.8, 1.732, 5.445], [9.939, 0.973, 9.01], [10.3, 8.131, 24.129], [8.31, 8.274, 19.842], [10.386, 0.302, 18.953], [6.8, 2.883, 24.131], [8.741, 2.657, 20.635], [1.553, 4.176, 24.503], [3.3, 1.408, 22.741], [1.388, 2.729, 20.568], [10.299, 9.382, 22.545], [3.3, 2.882, 24.129], [1.656, 1.572, 18.993], [3.467, 9.407, 20.374], [10.146, 2.749, 18.554], [8.535, 1.503, 19.076], [8.55, 1.737, 24.555], [3.3, 6.658, 22.743], [6.801, 6.658, 22.743], [8.549, 9.426, 24.503], [8.551, 5.545, 23.03], [3.047, 7.803, 19.179], [10.301, 6.66, 22.739], [1.549, 1.735, 24.553], [1.547, 6.682, 18.404], [8.822, 5.082, 17.279], [3.135, 0.015, 18.658], [10.204, 9.406, 20.372], [3.3, 8.132, 24.13], [5.05, 1.736, 24.555], [10.409, 2.833, 15.482], [5.803, 0.933, 15.16], [10.3, 1.409, 22.742], [9.51, 7.562, 15.441], [1.432, 5.526, 16.456], [5.051, 6.986, 24.555], [6.916, 4.465, 17.296], [6.799, 9.381, 22.546], [10.299, 4.133, 22.549], [1.504, 5.322, 20.977], [10.223, 3.923, 20.482], [8.832, 6.439, 19.137], [6.802, 8.13, 24.13], [5.034, 5.094, 17.331], [5.286, 8.178, 20.102], [5.046, 4.176, 24.504], [8.547, 4.178, 24.505], [1.376, 8.188, 17.029], [6.8, 1.408, 22.743], [5.009, 0.164, 20.863], [8.553, 6.985, 24.555], [5.05, 0.295, 23.03], [1.606, 10.241, 20.836], [4.79, 7.877, 17.108], [3.3, 4.132, 22.545], [4.864, 6.458, 18.996], [6.79, 9.453, 20.428], [1.549, 0.296, 23.028], [8.57, 0.079, 20.883], [5.05, 5.546, 23.031], [5.05, 9.426, 24.503], [8.549, 0.297, 23.03], [6.8, 4.131, 22.547], [4.744, 5.393, 20.715], [3.094, 4.186, 20.49], [1.548, 9.426, 24.501], [3.102, 7.963, 15.17], [8.825, 5.489, 20.809], [3.3, 9.38, 22.546], [10.3, 2.882, 24.131], [0.099, 4.013, 17.056], [1.549, 5.546, 23.031], [1.549, 6.985, 24.555], [0.137, 5.243, 18.838], [1.41, 0.143, 13.084], [8.273, 1.231, 16.877], [3.079, 9.228, 16.956], [6.804, 0.282, 18.953], [3.43, 4.064, 16.733], [1.016, 7.272, 15.23], [3.653, 2.464, 19.664], [7.024, 3.43, 15.514], [8.71, 5.611, 13.973], [6.908, 2.937, 18.586], [7.617, 1.65, 15.213], [5.291, 1.667, 18.93], [0.157, 7.674, 19.481], [1.913, 2.924, 17.497], [5.003, 7.525, 15.238], [0.933, 7.654, 13.222], [1.823, 1.976, 13.532], [4.354, 5.633, 14.8], [6.874, 6.096, 18.728], [6.913, 6.554, 15.673], [3.041, 5.261, 18.687], [4.959, 4.632, 13.279]]}, "structure_after_r2SCAN": {"cell_angstrom": [10.5, 10.5, 30.0], "elements": "O O Si O O O O O O O Si O O O Si Si O O Si Si O O Si Si O O Si O Si Si O Si Si Si Si Si O Si Si O Si O Si O O O O O Si O O O O O O Si O O O O O O O Si O O Si O O O O O Hf O O Hf O O O O O Hf Hf Hf O Hf O O O O Hf O O O Hf O O Hf Hf O O O O O O O Hf O O O Hf Hf Hf O O O O O O O O Hf O O O Hf Hf Hf O Hf O Hf O O Hf O O O O Hf Hf Hf O O Te O Sc O Sc Sc O O O O Te Sc O O Te O O O O O O Te", "tags": "0101110100101101000010010111110001110000000001010000111101111101111110002112122122111122222122111122112112122111211221212211211212222112112212211111111111111111111111", "positions_angstrom": [[8.918, 8.432, 8.623], [3.33, 10.56, 12.541], [9.775, 1.052, 7.39], [7.96, 10.158, 10.405], [10.129, 8.559, 10.859], [5.584, 0.604, 11.282], [4.837, 8.443, 8.221], [10.111, 6.171, 11.546], [6.283, 1.078, 8.837], [0.777, 1.049, 6.802], [6.6, 7.765, 12.165], [5.702, 6.305, 5.793], [0.826, 0.398, 11.343], [4.526, 6.509, 10.131], [7.134, 6.383, 6.665], [4.319, 2.248, 15.538], [3.78, 4.45, 5.538], [2.109, 9.531, 5.677], [1.842, 8.138, 6.519], [5.511, 2.351, 8.192], [3.339, 0.978, 15.643], [2.535, 3.349, 7.492], [4.111, 5.93, 6.189], [8.655, 3.349, 10.642], [6.579, 3.515, 7.969], [1.956, 6.958, 10.752], [0.41, 1.488, 10.214], [3.437, 5.321, 12.237], [0.607, 7.444, 11.576], [8.66, 8.697, 10.187], [4.159, 5.885, 7.813], [8.142, 3.76, 7.691], [2.794, 3.078, 9.061], [0.434, 2.867, 13.903], [3.115, 5.818, 10.685], [9.478, 5.197, 12.635], [8.94, 2.442, 7.09], [2.239, 0.499, 6.376], [9.228, 8.556, 7.033], [8.087, 7.658, 6.263], [5.133, 6.892, 8.656], [8.111, 5.044, 6.666], [3.501, 2.99, 6.227], [4.367, 2.756, 9.26], [4.866, 2.257, 6.717], [10.127, 2.721, 10.869], [2.849, 6.98, 5.87], [6.044, 6.306, 12.595], [3.508, 9.333, 8.551], [3.264, 0.193, 7.657], [6.653, 6.576, 8.207], [2.259, 8.384, 8.088], [7.506, 7.704, 10.812], [0.176, 4.204, 13.042], [3.803, 3.643, 14.77], [4.41, 10.007, 11.499], [0.204, 7.961, 6.575], [2.6, 4.502, 9.878], [7.525, 2.221, 10.782], [7.592, 8.239, 13.377], [5.265, 8.703, 12.014], [4.588, 2.961, 16.974], [8.663, 4.085, 9.202], [6.862, 0.834, 10.332], [3.61, 9.699, 10.108], [8.329, 4.346, 11.864], [8.267, 7.314, 14.593], [1.822, 1.957, 9.607], [10.158, 1.463, 13.619], [9.102, 10.183, 6.78], [2.8, 1.732, 5.445], [9.939, 0.973, 9.01], [10.299, 8.994, 23.944], [8.328, 9.084, 19.683], [10.379, 1.081, 18.772], [6.798, 3.746, 23.946], [8.718, 3.49, 20.466], [1.552, 5.039, 24.318], [3.299, 2.271, 22.557], [1.396, 3.568, 20.428], [10.297, 10.245, 22.36], [3.299, 3.744, 23.944], [1.651, 2.332, 18.899], [3.484, 10.218, 20.197], [10.173, 3.511, 18.42], [8.515, 2.323, 18.921], [8.549, 2.6, 24.37], [3.299, 7.522, 22.558], [6.8, 7.521, 22.558], [8.547, 10.289, 24.318], [8.549, 6.408, 22.846], [3.067, 8.628, 18.95], [10.3, 7.523, 22.554], [1.548, 2.598, 24.368], [1.55, 7.437, 18.29], [8.862, 5.741, 17.084], [3.148, 0.789, 18.483], [10.195, 10.22, 20.197], [3.299, 8.995, 23.945], [5.048, 2.598, 24.37], [10.611, 3.396, 15.386], [5.766, 1.66, 14.964], [10.298, 2.272, 22.558], [9.552, 7.99, 15.269], [1.494, 6.187, 16.302], [5.049, 7.848, 24.37], [6.937, 5.258, 17.097], [6.798, 10.244, 22.362], [10.298, 4.996, 22.364], [1.524, 6.194, 20.766], [10.214, 4.735, 20.311], [8.846, 7.257, 18.959], [6.8, 8.994, 23.945], [5.036, 5.81, 17.232], [5.292, 8.998, 19.904], [5.045, 5.039, 24.319], [8.545, 5.041, 24.32], [1.396, 8.863, 16.836], [6.799, 2.272, 22.558], [5.011, 0.983, 20.668], [8.551, 7.848, 24.37], [5.049, 1.158, 22.845], [1.614, 11.114, 20.638], [4.826, 8.528, 16.908], [3.298, 4.995, 22.36], [4.898, 7.24, 18.838], [6.799, 10.261, 20.251], [1.548, 1.159, 22.843], [8.565, 0.911, 20.693], [5.048, 6.409, 22.846], [5.048, 10.289, 24.318], [8.547, 1.16, 22.845], [6.798, 4.994, 22.362], [4.75, 6.221, 20.554], [3.092, 4.99, 20.326], [1.547, 10.289, 24.316], [3.141, 8.555, 15.007], [8.829, 6.328, 20.624], [3.299, 10.243, 22.361], [10.299, 3.745, 23.946], [0.128, 4.706, 16.881], [1.548, 6.409, 22.846], [1.548, 7.848, 24.37], [0.123, 6.021, 18.654], [1.444, 0.42, 13.152], [8.246, 2.036, 16.686], [3.104, 9.885, 16.856], [6.807, 1.066, 18.765], [3.412, 4.839, 16.634], [1.063, 7.838, 15.072], [3.667, 3.263, 19.52], [6.905, 4.139, 15.341], [8.821, 5.918, 13.906], [6.911, 3.709, 18.406], [7.565, 2.397, 15.034], [5.294, 2.455, 18.773], [0.171, 8.494, 19.306], [1.942, 3.696, 17.419], [4.973, 8.043, 15.066], [1.021, 7.908, 13.048], [1.93, 2.267, 13.397], [4.3, 6.146, 14.728], [6.907, 6.903, 18.518], [6.97, 6.967, 15.553], [3.057, 6.048, 18.526], [4.915, 4.906, 13.359]]}, "run_times": ["melt and quench of 2 cells with the learned potential PET-MAD, 64 runs (166 atoms): 2,055 to 4,814 s each on 4 vCPUs (AMD EPYC, Intel Xeon).", "r²SCAN relaxation, 128 runs (166 atoms): 116 to 928 s each on 16 vCPUs (AMD EPYC, Intel Xeon).", "HSE06 single point, 4 runs (166 atoms): 445 to 542 s each on 16 vCPUs (AMD EPYC)."]}